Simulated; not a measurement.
{"reaction": "InMe2(NEtMe) → InMe2(NHMe) + C2H4", "what": "Loss of an alkene from NEtMe in (ethylmethylamido)dimethylindium, in the gas", "ligands": {"Me": "methyl", "NEtMe": "ethylmethylamido", "NHMe": "methylamido"}, "about": "Each species is calculated as one uncharged molecule in vacuum, in its lowest form found, whatever its form in a real solid, liquid or vapour. Molecules are chosen to fill series, and some have never been made.", "series": ["Loss of an alkene from NEtMe in MMe2(NEtMe), in the gas", "Loss of an alkene from X in InMe2X, in the gas", "Loss of an alkene from NEtMe in In(NEtMe)Z2, in the gas"], "method": {"program": "The DFT code, in Gaussian basis sets, with all electrons and scalar relativity (X2C).", "structures": "Shapes, conformers and spins were searched with the learned potential OrbMol-v2. The lowest few of each spin were then relaxed in PBE0-D3(BJ), which also gave the harmonic vibrations. That used x2c-TZVPPall on C and H, and the energies' basis on other atoms.", "energies": "Single points on those structures, each with a search for lower electronic states, in x2c-TZVPPall (quadruple zeta from K on) with added diffuse functions, and with no counterpoise correction. Open shells are unrestricted, and so is a singlet where that lowers it. Each species has the spin that is lowest in ωB97M-V, which is the main method. ωB97M(2) is a double hybrid.", "CCSD(T)": "On restricted Hartree–Fock orbitals, in x2c-TZVPPall, plus MP2's change on going to x2c-QZVPPall with added diffuse functions. Hf to Hg instead have cc-pwCVTZ-PP and cc-pwCVQZ-PP, with core potentials. The valence is correlated, with any shells just under it, and the rest is frozen. It isn't extrapolated to a complete basis.", "thermal_terms": "An ideal gas at 1 bar, of rigid rotors with PBE0-D3(BJ)'s unscaled harmonic vibrations. The entropy of modes under about 100 cm⁻¹ is damped by Grimme's formula. Only one conformer counts, so entropies and free energies of floppy molecules are rough. All the methods share these terms, and the spin–orbit shift.", "charges_and_bond_orders": "Intrinsic charges and spin populations come from the DFT code's own form of intrinsic atomic orbitals, and bond orders are Wiberg–Mayer indices in similar orbitals.", "spin_orbit_coupling": "Its shift is that of self-consistent two-component PBE0, in a triple-zeta basis with spin–orbit core potentials on heavy atoms. A light degenerate radical has its first-order lowering instead, and a free F, Cl or Br atom has its hydride's shift plus that lowering (an atom's from the DFT code's built-in PBE atom)."}, "check_against_measurements": "This kind of step is unchecked, as the check had no such case. On 16 measured enthalpies of reductive elimination (of H2, CH4, SiH4 or a halogen, mostly from groups 13 and 14), ωB97M-V is off by a mean of 11 kJ/mol (3.7%), and passes the marks that were set beforehand.", "check_of_the_search": "Of 139 random reactions that were searched again, with 2.5 times the effort and other random starts, 0 of 263 species and 2 of 32 saddles came out over 4 kJ/mol lower. The largest fall in a barrier was 41 kJ/mol (13%). The reaction enthalpies moved by a mean of 0.1 kJ/mol (0.04%). That leaves out 1 whose repeat hadn't ended.", "products_less_reactants": {"enthalpy_at_298_K_kJ_per_mol": {"ωB97M-V": 78.1, "PBE0-D3(BJ)": 92.1, "r²SCAN-D4": 84.4, "ωB97M(2)": 81.5, "CCSD(T)": 76.9}, "agreement": "The 5 values agree on its sign. They span 15 kJ/mol, or 20% of ωB97M-V's.", "its_parts_kJ_per_mol": {"ωB97M-V electronic energy": 88.1, "spin–orbit shift": 0.0, "PBE0-D3(BJ) zero-point energy": -13.8, "heating to 298 K": 3.7}, "PBE0-D3(BJ)_entropy_at_298_K_J_per_mol_K": 165, "ωB97M-V_Gibbs_energy_at_1_bar_kJ_per_mol": {"298 K": 29, "500 K": -6, "700 K": -41}, "D3(BJ)_dispersion's_part_of_PBE0's_value_kJ_per_mol": 12.0}, "barrier": {"path": "One step, in the reactant's spin, in which a hydrogen moves from the alkyl group's second carbon to the ligand's donor atom, whose bond to that group breaks. No other mechanism was searched, and one may be faster.", "search": "It's the lowest found in 32 tries with the learned potential OrbMol-v2, refined in PBE0-D3(BJ). Only the potential's own saddle, which lies close by, was followed downhill to both sides.", "check_against_measurements": "This kind of step is unchecked, as the check had no such case. A check on 9 measured activation energies (of β-hydride elimination from alkyls of B, Al and Ga, and of the decay of SiH4, Si2H6 and GeH4) missed its marks, as only 5 gave a saddle in PBE0. With ωB97M-V added for such saddles, 9 of the same cases give one, and ωB97M-V is off by a mean of 10 kJ/mol (6.3%), and most on Si2H6, whose saddle lies under its products. Its changes between like molecules are 83% off, and too few are clear for a verdict.", "from_the_separate_reactants_to_the_saddle_without_tunnelling": {"enthalpy_at_298_K_kJ_per_mol": {"ωB97M-V": 262.7, "PBE0-D3(BJ)": 252.6, "r²SCAN-D4": 247.3, "ωB97M(2)": 265.4, "CCSD(T)": 261.8}, "agreement": "The 5 values agree on its sign. They span 18 kJ/mol, or 7% of ωB97M-V's.", "its_parts_kJ_per_mol": {"ωB97M-V electronic energy": 279.2, "spin–orbit shift": 0.0, "PBE0-D3(BJ) zero-point energy": -16.3, "heating to 298 K": -0.2}, "PBE0-D3(BJ)_entropy_at_298_K_J_per_mol_K": 0, "ωB97M-V_Gibbs_energy_at_1_bar_kJ_per_mol": {"298 K": 263, "500 K": 263, "700 K": 263}, "D3(BJ)_dispersion's_part_of_PBE0's_value_kJ_per_mol": -1.9}, "saddle_in_PBE0-D3(BJ)": {"imaginary_wavenumber_cm⁻¹": 1051, "breaking": [{"bond": "C–H", "length_Å": 1.678, "order": 0.32}, {"bond": "N–C", "length_Å": 1.532, "order": 0.89}], "forming": [{"bond": "N–H", "length_Å": 1.158, "order": 0.55}], "moving_hydrogen's_intrinsic_charge_e": 0.27, "centre's_intrinsic_charge_e": 1.03, "atoms_Å": "In 0.000 0.000 0.000; C 0.214 -2.103 0.322; H -0.453 -2.454 1.108; H -0.016 -2.641 -0.598; H 1.248 -2.311 0.595; C -1.499 1.491 0.373; H -1.675 2.076 -0.530; H -1.140 2.168 1.151; H -2.437 1.045 0.699; C 3.909 -0.164 -0.330; C 2.817 -0.036 -1.342; N 1.852 0.897 -0.605; C 1.823 2.247 -1.171; H 3.895 -1.098 0.235; H 4.913 0.057 -0.686; H 2.689 0.861 0.195; H 2.269 -0.948 -1.617; H 3.126 0.455 -2.267; H 2.844 2.642 -1.207; H 1.414 2.249 -2.183; H 1.217 2.910 -0.552"}}, "rates": {"method": "Transition-state theory for this one path, with no tunnelling or recrossing. It's capped where the step or its reverse would outrun the collisions of hard spheres 5 Å across. It's the forward rate alone, in the high-pressure limit, so a small molecule at a reactor's pressure can be far slower, and a surface far faster. The rates aren't checked against measurements, and an error of 10 kJ/mol changes one 8-fold at 300 °C. The methods share their entropies, whose error can be tenfold too, and isn't in the spread.", "200 °C": {"log10_of_the_rate_per_s": {"ωB97M-V": -16.0, "PBE0-D3(BJ)": -14.9, "r²SCAN-D4": -14.3, "ωB97M(2)": -16.3, "CCSD(T)": -15.9}, "spread_across_methods_in_powers_of_ten": 2.0, "in_ωB97M-V": {"set_by": "the saddle", "ΔH_kJ_per_mol": 263, "log10_of_the_prefactor_of_exp(−ΔH/RT)_per_s": 13.0}}, "300 °C": {"log10_of_the_rate_per_s": {"ωB97M-V": -10.9, "PBE0-D3(BJ)": -9.9, "r²SCAN-D4": -9.5, "ωB97M(2)": -11.1, "CCSD(T)": -10.8}, "spread_across_methods_in_powers_of_ten": 1.7, "in_ωB97M-V": {"set_by": "the saddle", "ΔH_kJ_per_mol": 263, "log10_of_the_prefactor_of_exp(−ΔH/RT)_per_s": 13.1}}, "400 °C": {"log10_of_the_rate_per_s": {"ωB97M-V": -7.2, "PBE0-D3(BJ)": -6.5, "r²SCAN-D4": -6.0, "ωB97M(2)": -7.5, "CCSD(T)": -7.2}, "spread_across_methods_in_powers_of_ten": 1.4, "in_ωB97M-V": {"set_by": "the saddle", "ΔH_kJ_per_mol": 263, "log10_of_the_prefactor_of_exp(−ΔH/RT)_per_s": 13.2}}}, "species": [{"species": "InMe2(NEtMe)", "name": "(ethylmethylamido)dimethylindium", "formula": "C5H14InN", "spin": "singlet", "starts_relaxed": {"by the learned potential": 32, "by DFT, until clearly higher": 2}, "in_PBE0-D3(BJ)": {"bonds_to_the_centre": [{"ligand": "Me", "count": 2, "distances_Å": {"In–C": 2.149}, "bond_order": 0.86, "relaxed_force_constant_N_per_m": 194, "ligand's_intrinsic_charge_e": -0.31}, {"ligand": "NEtMe", "count": 1, "distances_Å": {"In–N": 2.036}, "bond_order": 0.92, "relaxed_force_constant_N_per_m": 271, "ligand's_intrinsic_charge_e": -0.36}], "angles_degrees": {"C–In–C": [134], "C–In–N": [113]}, "centre's_charge_e": {"intrinsic": 0.97, "Bader": 1.32}, "dipole_moment_D": 0.77, "highest_filled_level_eV": -5.63, "orbital_gap_eV": 5.05, "zero_point_energy_kJ_per_mol": 473.7, "entropy_at_298_K_J_per_mol_K": 466, "strongest_harmonic_infrared_bands_[cm⁻¹,km/mol]": [[734, 70], [1033, 85], [1246, 53], [2950, 87], [2958, 149]], "atoms_Å": "In 0.000 0.000 0.000; C 0.039 -2.126 0.309; H -0.848 -2.470 0.839; H 0.092 -2.637 -0.653; H 0.923 -2.399 0.887; C -1.434 1.543 0.426; H -1.718 2.048 -0.499; H -0.992 2.284 1.093; H -2.330 1.138 0.894; C 4.023 0.006 -0.407; C 2.783 -0.155 -1.279; N 1.677 0.697 -0.919; C 1.888 2.086 -1.228; H 4.817 -0.670 -0.733; H 4.416 1.023 -0.451; H 3.787 -0.218 0.636; H 2.456 -1.199 -1.229; H 3.066 0.025 -2.330; H 2.710 2.541 -0.657; H 2.123 2.232 -2.294; H 0.990 2.669 -1.010"}}, {"species": "InMe2(NHMe)", "name": "dimethyl(methylamido)indium", "formula": "C3H10InN", "spin": "singlet", "starts_relaxed": {"by the learned potential": 24, "by DFT, until clearly higher": 1}, "in_PBE0-D3(BJ)": {"bonds_to_the_centre": [{"ligand": "Me", "count": 2, "distances_Å": {"In–C": 2.149}, "bond_order": 0.86, "relaxed_force_constant_N_per_m": 194, "ligand's_intrinsic_charge_e": -0.31}, {"ligand": "NHMe", "count": 1, "distances_Å": {"In–N": 2.027}, "bond_order": 0.96, "relaxed_force_constant_N_per_m": 281, "ligand's_intrinsic_charge_e": -0.37}], "angles_degrees": {"C–In–C": [133], "C–In–N": [113, 114]}, "centre's_charge_e": {"intrinsic": 0.99, "Bader": 1.33}, "dipole_moment_D": 0.53, "highest_filled_level_eV": -5.97, "orbital_gap_eV": 5.45, "zero_point_energy_kJ_per_mol": 325.8, "entropy_at_298_K_J_per_mol_K": 413, "strongest_harmonic_infrared_bands_[cm⁻¹,km/mol]": [[435, 70], [540, 65], [736, 57], [1139, 99], [2980, 144]], "atoms_Å": "In 0.000 0.000 0.000; C 0.312 1.209 1.749; H -0.383 0.948 2.547; H 1.331 1.075 2.112; H 0.177 2.262 1.497; C -1.410 -1.550 -0.483; H -1.947 -1.890 0.401; H -0.889 -2.398 -0.930; H -2.134 -1.176 -1.209; C 1.332 -0.242 -2.814; N 1.284 0.391 -1.519; H 2.282 -0.761 -3.002; H 0.542 -0.994 -2.893; H 1.178 0.464 -3.641; H 1.994 1.097 -1.408"}}, {"species": "C2H4", "name": "ethylene", "formula": "C2H4", "smiles": "C=C", "spin": "singlet"}], "run_times": ["search over shapes, conformers and spins, with the learned potential OrbMol-v2, 3 runs (6 to 21 atoms): 14 to 162 s each on 4 vCPUs (AMD EPYC).", "PBE0-D3(BJ) relaxations and vibrations, in the DFT code, 2 runs (15 to 21 atoms): 109 to 305 s each on 8 vCPUs (AMD EPYC).", "single points in four functionals, with PBE0's charges and bond orders, in the DFT code, 3 runs (15 to 21 atoms): 100 to 377 s each on 8 vCPUs (AMD EPYC, Intel Xeon).", "PBE0-D3(BJ) relaxations and vibrations, in the DFT code (6 atoms): 10 s on 4 vCPUs (AMD EPYC).", "single points in four functionals, with PBE0's charges and bond orders, in the DFT code (6 atoms): 17 s on 4 vCPUs (AMD EPYC).", "PBE0 single points without and with spin–orbit coupling, in the DFT code, 2 runs (21 atoms): 17 to 30 s each on 8 vCPUs (AMD EPYC).", "CCSD(T) in a triple-zeta basis, and MP2 in a quadruple-zeta one, in the DFT code, 2 runs (21 atoms): 263 to 330 s each on 32 vCPUs (AMD EPYC).", "PBE0 single points without and with spin–orbit coupling, in the DFT code, 2 runs (6 to 15 atoms): 3 to 14 s each on 4 vCPUs (AMD EPYC).", "CCSD(T) in a triple-zeta basis, and MP2 in a quadruple-zeta one, in the DFT code (15 atoms): 87 s on 16 vCPUs (AMD EPYC).", "CCSD(T) in a triple-zeta basis, and MP2 in a quadruple-zeta one, in the DFT code (6 atoms): 5 s on 4 vCPUs (AMD EPYC).", "search for the saddle point, with the learned potential OrbMol-v2 (21 atoms): 739 s on 4 vCPUs (AMD EPYC).", "PBE0-D3(BJ) saddle search and vibrations, in the DFT code (21 atoms): 192 s on 8 vCPUs (AMD EPYC)."]}